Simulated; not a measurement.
{"formula": "Rb2K2V2O7", "space_group": "C2/m", "property": "orbital make-up of the electronic states", "method": {"name": "r²SCAN, with Löwdin's projections of the states", "program": "our DFT code", "known_error": "In our tests on 61 crystals, our DFT code and VASP agreed within 0.05 eV on a centre and 1 point on a share nine times in ten, but another choice of orbitals often changes a share by 10 to 60% of itself, and typically moves a centre by 0.1 eV, or by 0.3 for an early metal's d and 0.7 for a metal's p."}, "notes": ["Our DFT code projects the states on free atoms' orbitals, made orthogonal by Löwdin's method, and our own script averages over energy, so counts and shares are approximate.", "A shell's centre is the mean energy of the middle 80% of its filled states, over all its element's atoms, and its marks are the means around their 10% and 90% points. Its count includes its share of the bonds, so a formally empty shell has one too.", "What a shell has below the lowest energy that is counted, as in the 2s bands of N, O and F, is left out, so its count can be short.", "Energies are from the valence-band top, and states are counted down to −12 eV, or −17 for Rb 4p and K 3p. A shell may have gaps between its marks, so its centre is a mean and needn't be a level. Weight in a distant band can pull a mark far out, and the centre too.", "The shares of the highest filled and the lowest empty state are means over any states that are degenerate with them. Those within 0.3 eV can differ, since a flatter band nearby can outweigh that state.", "The rest of the states lies in shells that aren't named, such as most elements' outer s, or in no orbital, as between the atoms. Most metals' empty p shells aren't projected on, so their neighbours' counts and shares take in part of that weight.", "These states are calculated without spin–orbit coupling, which would split Rb 4p.", "The remaining notes are on the crystal's structure and ground state.", "In a chromate or an alkali metal's vanadate, the gap in r²SCAN can be too wide, as four were by 15 to 23% in our tests."], "caution": "The crystal's structure or ground state is in some doubt; see the notes after the results.", "values": {"filled_shells": {"Rb 4p": {"electrons_per_atom": 6.0, "centre_eV": -8.8, "lower_mark_eV": -9.1, "upper_mark_eV": -8.5}, "K 3p": {"electrons_per_atom": 6.0, "centre_eV": -11.87, "lower_mark_eV": -12.0, "upper_mark_eV": -11.8}, "V 3d": {"electrons_per_atom": 3.0, "centre_eV": -2.63, "lower_mark_eV": -3.6, "upper_mark_eV": -2.0}, "O 2p": {"electrons_per_atom": 4.9, "centre_eV": -1.58, "lower_mark_eV": -3.1, "upper_mark_eV": -0.3}}, "shares_within_0.3_eV_of_the_valence_band_top_percent": {"O 2p": 98, "the rest": 2}, "shares_within_0.3_eV_of_the_conduction_band_bottom_percent": {"V 3d": 68, "O 2p": 26, "the rest": 6}, "shares_of_the_highest_filled_state_percent": {"O 2p": 99, "the rest": 1}, "shares_of_the_lowest_empty_state_percent": {"V 3d": 68, "O 2p": 22, "the rest": 11}}, "structure": {"cell": {"a": 10.665, "b": 6.38, "c": 7.284, "beta": 103.08}, "sites": [["Rb", "2a", 0, 0, 0], ["Rb", "2c", 0, 0, 0.5], ["K", "4i", 0.318, 0, 0.3028], ["V", "4i", 0.3629, 0, 0.8004], ["O", "2b", 0, 0.5, 0], ["O", "4i", 0.2224, 0, 0.868], ["O", "8j", 0.125, 0.2843, 0.3275]], "relaxed_in": "r²SCAN", "starting_structure": "a calculated one from the Open Quantum Materials Database"}, "ground_state": {"method": "r²SCAN", "program": "our DFT code", "energy_above_hull_meV_per_atom": 28, "magnetic_order": "none"}, "notes_on_the_results": {"notes": ["The highest energy at which Rb 4p holds most of the states is −8.39 eV, and the next band begins 4.30 eV above that. The highest energy at which K 3p holds most of the states is −11.79 eV, and the next band begins 2.55 eV above that.", "The remaining notes are on the crystal's structure and ground state.", "The crystal lies 28 meV per atom above another structure of this formula, one from OQMD in space group C2/m too but with its atoms arranged differently."]}, "run_times": {"this_property": ["Our DFT code, r²SCAN single point with density of states (13 atoms, 100 k-points, 800-point k-mesh for the density of states): 12 s on 16 vCPUs (AMD EPYC)."]}}